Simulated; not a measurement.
{"formula": "Ba8In8O19", "space_group": "Cm", "property": "point defect", "of": {"defect": "Ba vacancy", "site": ["Ba", "4b", 0.0183, 0.3614, 0.9884]}, "method": {"name": "r²SCAN supercell at one k-point, searched from several starting structures in PBEsol, corrected for its size, and set against HSE06's band edges", "program": "VASP 6.6.1, with our DFT code for the band edges and the permittivity, and pydefect 0.10.1 for the correction"}, "notes": ["O₂ is taken as no richer than at 1000 K and 1 bar, and all else is at 0 K.", "The remaining notes are on the crystal's structure and ground state.", "The gap of an oxide of Zn, Cd, In or tetravalent Sn in r²SCAN is often half the real one."], "caution": "Some of these results are doubtful; see the notes after them.", "structure": {"cell": {"a": 8.632, "b": 16.593, "c": 8.498, "beta": 91.66}, "sites": [["Ba", "4b", 0, 0.1372, 0], ["Ba", "4b", -0.0008, 0.36, 0.5024], ["Ba", "4b", 0.0183, 0.3614, 0.9884], ["Ba", "4b", 0.0235, 0.1454, 0.4871], ["In", "2a", 0.2398, 0, 0.7801], ["In", "2a", 0.3007, 0, 0.2261], ["In", "2a", 0.7503, 0, 0.3308], ["In", "2a", 0.8013, 0, 0.6852], ["In", "4b", 0.2585, 0.2526, 0.2419], ["In", "4b", 0.2576, 0.2527, 0.7441], ["O", "2a", 0.0053, 0, 0.8278], ["O", "2a", 0.365, 0, 0.9926], ["O", "2a", 0.5077, 0, 0.3554], ["O", "4b", 0.0074, 0.2412, 0.7469], ["O", "4b", 0.008, 0.2595, 0.2471], ["O", "4b", 0.2162, 0.1133, 0.2605], ["O", "4b", 0.2198, 0.3883, 0.7602], ["O", "4b", 0.2604, 0.2583, 0.4926], ["O", "4b", 0.2619, 0.243, 0.9933], ["O", "4b", 0.275, 0.1144, 0.702], ["O", "4b", 0.2832, 0.39, 0.2181]], "relaxed_in": "r²SCAN", "starting_structure": "a calculated one from the Materials Project"}, "values": {"host_band_gap_eV": 2.51, "stable_charges": [0, -2], "further_charges_may_be_stable": true, "transition_levels": [{"charges": "0/-2", "above_valence_band_eV": 1.23, "below_conduction_band_eV": 1.29}], "formation_energy_with_fermi_level_at_valence_band_top_eV": {"0": 4.42, "-1": 5.96, "-2": 6.87}, "formation_energy_with_fermi_level_in_mid_gap_eV": 4.36, "growth_for_these_energies": {"favours_the_defect": "most", "chemical_potentials_from_elements_at_0_K_eV": {"Ba": -2.52}, "in_equilibrium_with": ["the phases into which the crystal would decompose, in its place", "solid BaIn₇ (structure by analogy)", "solid Ba₃In₂O₆ from the Materials Project", "solid BaIn₂O₄ from OQMD"]}}, "ground_state": {"method": "r²SCAN", "program": "our DFT code", "energy_above_hull_meV_per_atom": 15, "magnetic_order": "none"}, "notes_on_the_results": {"notes": ["Charges from +2 to −2 were calculated, in a supercell of 105 atoms whose images lie 12.3 Å apart. There, at one mean-value k-point, away from Γ, VASP relaxed 18 defect structures with PBEsol, and then, with r²SCAN, the best at each charge that the defect held. A relaxation stops, often at its first step in the second functional, once it is predicted to gain under 4 meV more in the first or 8 meV in the second, and that gain is counted. One that runs out of steps may have up to 50 meV left. The size correction (after Kumagai and Oba) uses a static permittivity of 13.6 to 19.7 by axis. Of three sites it is on the one that is lowest at a charge of 0, by 0.11 and 0.58 eV in PBEsol. Its other charges were started only there, and on another site its levels may differ. Of the four sites that Ba has, only three were calculated.", "Aligned by the mean electrostatic potential, HSE06's valence-band top lies 0.45 eV below r²SCAN's, and its conduction-band bottom 0.21 eV above r²SCAN's, whose gap is 1.85 eV with the supercell's settings. Unless it is said below, a deep level stays put while those edges move, so its depth changes by that edge's shift.", "The level (0/−2) takes more than one electron at once (negative U), and there the charge −1 lies 0.32 eV higher.", "At a charge of 0, one In atom nearby moves 1.4 Å towards the site, and then has 4 O at 2.01 to 2.44 Å, while one other In atom moves 0.8 Å. At a charge of +2, one In atom nearby moves 1.4 Å towards the site, and then has 3 O at 2.01 to 2.06 Å, while 3 other In atoms move 0.7 to 0.8 Å. At a charge of −2, its 8 nearest O (at first 2.65 to 3.19 Å away) move by 0.1 to 0.3 Å outwards.", "These energies put the crystal 15 meV per atom above its competing phases of other formulas, which is within the functional's error, so it is taken as level with them, which narrows the chemical potentials' range or fixes them.", "At a charge of −1 the defect can capture a hole from the valence-band top, which frees 1.54 eV. Its luminescence isn't settled, since with the atoms held the charge of 0 didn't stay on the defect, so these numbers are only for information. The atoms then move, by 6.5 amu^½ Å in mass-weighted distance, and give 0.96 eV to phonons, so the emission peaks at 0.58 eV. Of that relaxation, 0.18 eV is the correction for the cell's size, mostly for the ions' polarisation beyond it. The motion and its forces are only those within the cell. By the forces that set off that motion, the phonons' mean energy is 32 meV, and so the Huang–Rhys factor is 30. That makes the band 0.41 eV wide at half its height in the cold, and 0.56 eV at 300 K. The two states' parabolas cross 0.09 eV up, which is the classical barrier to capture without light. Any error in HSE06's gap passes into these energies. This capture is at the level (0/−1), 1.54 eV above the valence-band top and 0.97 eV below the conduction-band bottom. That isn't among the levels above, since the state at a charge of −1 misses being stable by 0.32 eV where it comes nearest. In that state, with one unpaired electron and 69% of the atoms' spin on one In and two O, one In atom nearby moves 1.4 Å towards the site, and then has 3 O at 2.00 to 2.08 Å.", "At a charge of +2, but for the move of the valence-band top to HSE06's, holes are bound hardly more deeply than in the perfect crystal, if at all, and may lie on the host. So that charge isn't counted. Two or more of the vacancy's holes can bond the anions around it in many ways, and the search began from few of those. In our tests on cations' vacancies a wider one lowered some states by over 1 eV, and changed the stable charges of 25 of 38, mostly by adding a positive one low in the gap. So at the charges that hold that many holes the energy may be too high, and a stable charge or a level may be missing or wrong. A separate search, for the crystal's doping limits, found this defect lower, with a formation energy at the valence-band top of 6.63 eV at a charge of −2, though perhaps on another site. So a stable charge or a level may be missing or wrong here. Whether a charge more positive than 0 is stable isn't known, since that turns on an energy that this method can't give.", "These numbers aren't settled, and are only for information. With the Fermi level at the valence-band top, the formation energy came out at 2.57 eV at a charge of +2 and 3.52 eV at +1. Counted from the valence-band top, the runs put the level (+2/0) at 0.92 eV.", "Only the nearest neighbours are listed, so longer bonds may be left out. HSE06 often makes so wide a gap too narrow, by a few tenths of an eV or, in the widest, by over 2 eV, so levels may lie further from one edge or both than is given, and one just inside the true gap may be missed. The edges' error also passes into the formation energies of charged states, and of those with a shallow or localised carrier."], "on_the_method": {"known_error": "This sort of defect wasn't checked systematically, but donors' levels deeper than 0.1 eV were 0.4 eV from measured ones on average, and anion vacancies' 0.6 eV; formation energies were 0.5 eV off for Schottky and Frenkel pairs, nearly all in halides, and a like calculation of neutral oxygen vacancies was 0.8 eV off."}}, "run_times": {"this_property": ["Our DFT code, r²SCAN single point (35 atoms, 16 k-points): 36 s on 4 vCPUs (AMD EPYC).", "Our DFT code, HSE06 single point with band energies (35 atoms, 3×3×3 k-mesh, bands at 3 k-points): 5.3 min on 32 vCPUs (AMD EPYC).", "Our DFT code, r²SCAN single point with band energies (35 atoms, 32 k-points, bands at 4 k-points): 23 s on 16 vCPUs (AMD EPYC).", "Our DFT code, r²SCAN DFPT Γ-point phonons, permittivity and Born charges with their ground state (35 atoms, 32 k-points, further k-points of its own for the field's response): 4.5 min on 16 vCPUs (AMD EPYC).", "pydefect, finite-size charge corrections, 18 runs: 2 to 3 s each on 4 vCPUs (AMD EPYC), summing to 49 s.", "Its runs, timed or not, include those on the perfect crystal, and any on an element, but not those behind its hull of competing phases."]}}